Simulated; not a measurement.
{"material": "amorphous SiO₂/largely crystalline HfO₂ with an oxide layer of Ba", "family": "dipole layers between amorphous silica and largely crystalline hafnia", "design": {"dopant": "Ba", "codopant": null, "share": 50}, "added_cations_1e14_per_cm2": {"Ba": 7.26}, "method": "Learned potentials made this structure. NEP89 quenched the two films, and PET-MAD relaxed them, and then, with every mass set to 25 u, melted the middle of the stack at 5000 K, held it at 3200 K for 4.5 ps, cooled it to 1400 K in 9 ps and then to 100 K, and relaxed it. r²SCAN at 500 eV (PAW, Γ point, dipole correction) then relaxed it for up to 12 steps, towards 0.12 eV/Å. Atoms tagged 0 stayed where the potentials put them, and those tagged 2 moved as one body. The undoped stacks' and crystalline oxides' values were calculated beforehand in the DFT code, with the same PAW files. A threshold shift is the vacuum step of a blank, which is the same stack with a layer of HfO₂, less this stack's.", "check_against_measurements": "This method missed its check: for six elements, differences between mean shifts were 0.32 V off, where 0.25 was allowed and predicting no change gives 0.44. That supports a large change's direction, and not its size. The other quantities are unchecked. No measured shift was compared for Ba.", "limits": "There is no silicon channel, gate metal or fixed charge, and the layer was put at the interface by hand. The potentials have no explicit long-range electrostatics. PET-MAD's energies favour large dipoles more than r²SCAN's do, so it probably exaggerates differences between layers. The slab's free faces can set its gap. The melt's height is fixed by an assumed volume for each oxide, which the added thickness mostly repeats.", "note": "This is one small glass. Its step scatters from glass to glass by 0.6 to 1.2 V, depending on the layer, so only the mean of many is a prediction. A state's shares are as the DFT code divides it among the atoms, and another division would give other shares.", "zero_of_the_shifts": "The blank only adds HfO₂ to HfO₂, which should shift nothing, yet its vacuum step lies 0.26 ± 0.05 V from that of the stack with no layer, for an unknown cause. So the zero of these shifts is unsure by about that much, and those from the blank were mostly more negative than the measured ones.", "threshold_shift_of_all_cells_V": {"mean": -1.329, "standard_error": 0.079, "cells": 126, "mean_from_the_stack_with_no_layer": -1.066}, "r2SCAN": {"vacuum_step_hafnia_less_silica_eV": -0.219, "slab_gap_eV": 4.178, "highest_filled_state_shares": {"Si": 0.0, "O": 0.96, "Hf": 0.04, "Ba": 0.0}, "lowest_empty_state_shares": {"Si": 0.1, "O": 0.59, "Hf": 0.07, "Ba": 0.24}, "threshold_shift_V": -1.756, "largest_force_left_eV_per_angstrom": 0.078, "dopants": {"Ba": {"effective_coordination_number": 6.01, "oxygen_bond_angstrom": 2.734, "share_of_its_oxygens_on_Si": 0.54, "share_of_its_oxygens_on_Hf": 0.66}}, "Si_O_Si_bridges": 42, "oxygens_on_one_Si": 13, "O_O_bonds": 0}, "structure_from_the_learned_potentials": {"cell_angstrom": [10.5, 10.5, 30.0], "elements": "Si Si O O O Si O Si Si O O Si O O Si O O O O O O Si O O Si Si Si Si O O O Si O O O O Si O Si O O O O O Si O O O Si O O Si O Si O O Si O O O Si O Si O O O O O Si O Si O O O O Hf O Hf O Hf O O Hf O Hf Hf O O Hf O O O Hf O Hf O Hf O O O Hf O Hf O Hf Hf O Hf O O O O O O O O O O O O Hf O O O O Hf Hf O O Hf O O O Hf Hf Hf O Hf O O Hf O O O Ba O Ba Ba Ba O O Ba O Ba O Ba O Ba O O", "tags": "0110110001000111101101101011110110011101111111001001001110100000110001002121111122221222211212122111112211122121112121212212121212222122211122111111111111111111", "positions_angstrom": [[5.265, 9.789, 6.383], [7.561, 5.76, 9.426], [2.356, 8.522, 12.858], [4.364, 3.748, 6.788], [8.634, 5.286, 10.551], [1.245, 6.118, 12.148], [2.082, 4.79, 7.438], [4.171, 7.804, 8.396], [0.012, 1.104, 7.11], [2.073, 0.624, 12.524], [4.382, 6.175, 8.116], [0.307, 8.926, 6.118], [2.952, 1.602, 7.593], [9.634, 9.806, 16.205], [9.583, 8.271, 11.577], [8.063, 3.493, 13.089], [4.92, 4.52, 10.753], [5.263, 8.869, 7.76], [9.457, 2.86, 10.944], [8.138, 1.005, 12.383], [6.665, 4.502, 8.908], [3.395, 8.03, 11.48], [1.784, 2.928, 9.33], [0.81, 10.486, 6.222], [0.554, 9.223, 15.666], [8.231, 9.89, 6.355], [3.405, 5.21, 17.786], [5.512, 5.912, 11.443], [1.934, 5.644, 13.516], [0.456, 9.91, 14.149], [0.596, 0.721, 8.608], [8.116, 2.463, 11.788], [8.828, 3.758, 16.279], [3.448, 6.298, 5.747], [4.139, 8.991, 5.457], [8.218, 8.548, 12.352], [1.268, 9.733, 12.766], [6.842, 2.646, 10.796], [2.056, 1.378, 8.926], [2.224, 6.891, 11.075], [9.215, 8.208, 9.961], [0.225, 6.836, 20.266], [6.488, 6.642, 10.336], [8.957, 9.578, 20.94], [9.959, 4.334, 10.476], [4.415, 1.765, 11.981], [1.498, 8.148, 5.327], [10.365, 4.466, 8.915], [7.192, 4.636, 13.848], [6.758, 9.815, 5.696], [2.825, 8.132, 7.538], [5.836, 3.47, 9.841], [8.307, 6.558, 8.208], [2.994, 7.885, 5.93], [4.042, 8.125, 9.927], [2.875, 0.58, 10.038], [3.441, 0.603, 11.591], [8.932, 0.849, 6.747], [0.183, 9.496, 11.601], [9.318, 9.075, 5.429], [3.603, 5.219, 7.008], [0.397, 2.699, 6.999], [4.455, 2.186, 7.394], [5.073, 0.924, 6.557], [4.146, 9.617, 11.746], [0.674, 4.758, 11.417], [5.297, 2.321, 8.793], [10.45, 8.149, 7.537], [1.056, 3.74, 8.108], [4.55, 7.016, 12.158], [9.045, 8.014, 8.366], [8.076, 9.159, 7.788], [2.095, 5.655, 24.613], [4.395, 6.481, 18.15], [9.09, 5.655, 24.61], [9.027, 10.268, 18.141], [2.494, 1.721, 20.874], [7.246, 4.871, 20.253], [4.034, 3.86, 18.49], [7.088, 0.422, 20.559], [9.084, 2.845, 24.669], [2.089, 0.404, 24.619], [0.342, 1.696, 24.247], [0.345, 0.443, 22.664], [2.044, 1.182, 17.175], [9.097, 9.534, 23.15], [9.095, 0.406, 24.621], [0.341, 3.169, 22.861], [3.842, 6.945, 24.245], [1.866, 9.866, 16.348], [6.992, 6.717, 17.025], [5.592, 8.094, 24.672], [9.028, 7.742, 20.082], [5.588, 0.404, 24.606], [7.239, 4.835, 16.621], [7.35, 0.437, 22.663], [2.093, 4.282, 23.142], [0.448, 2.366, 16.917], [2.311, 4.39, 20.961], [3.374, 1.102, 18.647], [9.328, 2.853, 18.128], [4.223, 9.006, 19.06], [9.088, 4.28, 23.144], [7.328, 5.691, 22.663], [0.465, 4.848, 20.01], [3.842, 0.004, 20.349], [7.041, 9.792, 18.822], [5.585, 4.284, 23.146], [2.095, 2.847, 24.67], [8.231, 1.307, 17.08], [2.092, 8.097, 24.671], [3.233, 5.137, 16.185], [2.058, 9.698, 20.985], [0.43, 0.209, 18.753], [7.347, 8.415, 22.86], [5.405, 1.588, 20.261], [5.588, 5.652, 24.624], [9.729, 4.828, 18.438], [3.83, 0.435, 22.658], [9.211, 8.277, 18.286], [5.593, 9.526, 23.142], [5.585, 2.845, 24.67], [3.312, 1.861, 15.9], [3.844, 8.411, 22.852], [5.6, 9.632, 21.114], [3.837, 1.695, 24.239], [3.858, 3.146, 20.328], [3.84, 3.159, 22.845], [5.48, 4.284, 20.992], [7.342, 6.944, 24.247], [0.345, 8.415, 22.85], [0.347, 5.692, 22.658], [7.335, 3.165, 22.851], [0.69, 0.977, 20.571], [0.345, 6.948, 24.241], [2.094, 9.533, 23.144], [3.847, 5.688, 22.661], [5.786, 8.085, 18.103], [6.201, 3.999, 15.025], [5.564, 8.971, 16.407], [7.338, 1.698, 24.241], [9.098, 8.095, 24.673], [1.934, 5.434, 18.488], [9.036, 4.46, 21.0], [9.34, 1.618, 14.757], [10.356, 7.014, 12.262], [3.383, 7.537, 15.161], [3.611, 3.433, 13.902], [6.659, 9.969, 10.883], [7.186, 3.898, 18.469], [8.069, 5.674, 14.701], [0.497, 5.25, 16.063], [6.285, 5.376, 12.753], [2.963, 7.124, 20.455], [8.618, 1.406, 19.637], [5.535, 1.266, 17.182], [0.327, 2.774, 19.692], [7.834, 8.174, 14.933], [7.236, 6.786, 19.844], [0.694, 7.66, 15.568]]}, "structure_after_r2SCAN": {"cell_angstrom": [10.5, 10.5, 30.0], "elements": "Si Si O O O Si O Si Si O O Si O O Si O O O O O O Si O O Si Si Si Si O O O Si O O O O Si O Si O O O O O Si O O O Si O O Si O Si O O Si O O O Si O Si O O O O O Si O Si O O O O Hf O Hf O Hf O O Hf O Hf Hf O O Hf O O O Hf O Hf O Hf O O O Hf O Hf O Hf Hf O Hf O O O O O O O O O O O O Hf O O O O Hf Hf O O Hf O O O Hf Hf Hf O Hf O O Hf O O O Ba O Ba Ba Ba O O Ba O Ba O Ba O Ba O O", "tags": "0110110001000111101101101011110110011101111111001001001110100000110001002121111122221222211212122111112211122121112121212212121212222122211122111111111111111111", "positions_angstrom": [[5.265, 9.789, 6.383], [7.571, 5.745, 9.434], [2.41, 8.518, 12.818], [4.364, 3.748, 6.788], [8.647, 5.27, 10.551], [1.286, 6.088, 12.129], [2.082, 4.79, 7.438], [4.171, 7.804, 8.396], [0.012, 1.104, 7.11], [2.15, 0.626, 12.471], [4.382, 6.175, 8.116], [0.307, 8.926, 6.118], [2.952, 1.602, 7.593], [9.691, 9.723, 16.106], [9.644, 8.276, 11.56], [8.098, 3.413, 13.024], [4.902, 4.508, 10.724], [5.263, 8.869, 7.76], [9.487, 2.821, 10.886], [8.164, 0.935, 12.284], [6.665, 4.502, 8.908], [3.436, 8.008, 11.483], [1.789, 2.926, 9.325], [0.81, 10.486, 6.222], [0.586, 9.108, 15.547], [8.231, 9.89, 6.355], [3.551, 4.994, 17.696], [5.517, 5.866, 11.453], [1.983, 5.603, 13.486], [0.538, 9.923, 14.094], [0.596, 0.721, 8.608], [8.149, 2.403, 11.721], [8.924, 3.638, 16.235], [3.448, 6.298, 5.747], [4.139, 8.991, 5.457], [8.288, 8.542, 12.347], [1.339, 9.743, 12.712], [6.873, 2.639, 10.753], [2.056, 1.378, 8.926], [2.282, 6.85, 11.065], [9.227, 8.223, 9.95], [0.401, 6.629, 20.182], [6.51, 6.617, 10.369], [9.099, 9.335, 20.825], [9.967, 4.315, 10.473], [4.493, 1.756, 11.894], [1.498, 8.148, 5.327], [10.365, 4.466, 8.915], [7.193, 4.496, 13.816], [6.758, 9.815, 5.696], [2.825, 8.132, 7.538], [5.84, 3.458, 9.84], [8.307, 6.558, 8.208], [2.994, 7.885, 5.93], [4.061, 8.111, 9.922], [2.903, 0.561, 10.0], [3.514, 0.591, 11.536], [8.932, 0.849, 6.747], [0.254, 9.492, 11.55], [9.318, 9.075, 5.429], [3.603, 5.219, 7.008], [0.397, 2.699, 6.999], [4.455, 2.186, 7.394], [5.073, 0.924, 6.557], [4.204, 9.604, 11.713], [0.682, 4.732, 11.415], [5.297, 2.321, 8.793], [10.45, 8.149, 7.537], [1.056, 3.74, 8.108], [4.595, 7.003, 12.165], [9.045, 8.014, 8.366], [8.076, 9.159, 7.788], [2.234, 5.383, 24.506], [4.594, 6.218, 18.064], [9.229, 5.383, 24.503], [9.142, 10.1, 18.058], [2.646, 1.486, 20.75], [7.381, 4.718, 20.233], [4.146, 3.611, 18.37], [7.204, 0.189, 20.466], [9.222, 2.574, 24.562], [2.228, 0.133, 24.512], [0.48, 1.425, 24.14], [0.484, 0.171, 22.557], [2.125, 0.97, 17.08], [9.236, 9.262, 23.043], [9.234, 0.134, 24.514], [0.48, 2.898, 22.754], [3.981, 6.673, 24.138], [1.93, 9.634, 16.275], [7.189, 6.55, 16.996], [5.731, 7.823, 24.566], [9.217, 7.531, 19.936], [5.727, 0.133, 24.499], [7.316, 4.662, 16.596], [7.489, 0.166, 22.556], [2.232, 4.011, 23.035], [0.546, 2.198, 16.826], [2.459, 4.149, 20.86], [3.487, 0.818, 18.508], [9.452, 2.684, 18.083], [4.351, 8.75, 18.963], [9.227, 4.008, 23.037], [7.467, 5.419, 22.556], [0.612, 4.632, 19.963], [3.97, -0.238, 20.237], [7.17, 9.576, 18.708], [5.724, 4.013, 23.039], [2.234, 2.575, 24.563], [8.315, 1.178, 17.035], [2.231, 7.825, 24.564], [3.343, 4.971, 16.095], [2.19, 9.461, 20.875], [0.548, 0.039, 18.654], [7.486, 8.143, 22.754], [5.524, 1.347, 20.148], [5.726, 5.381, 24.517], [9.914, 4.643, 18.374], [3.969, 0.164, 22.551], [9.411, 8.108, 18.16], [5.732, 9.254, 23.035], [5.724, 2.573, 24.563], [3.377, 1.64, 15.788], [3.982, 8.14, 22.746], [5.736, 9.385, 21.004], [3.976, 1.424, 24.132], [4.007, 2.92, 20.227], [3.978, 2.887, 22.738], [5.616, 4.049, 20.896], [7.48, 6.672, 24.14], [0.484, 8.143, 22.744], [0.486, 5.42, 22.551], [7.474, 2.893, 22.744], [0.835, 0.757, 20.489], [0.484, 6.677, 24.134], [2.233, 9.261, 23.037], [3.986, 5.416, 22.554], [5.93, 7.881, 18.023], [6.256, 3.795, 14.99], [5.667, 8.748, 16.317], [7.477, 1.427, 24.134], [9.236, 7.823, 24.566], [2.099, 5.249, 18.418], [9.175, 4.233, 20.905], [9.366, 1.53, 14.712], [10.416, 7.01, 12.217], [3.429, 7.458, 15.14], [3.643, 3.346, 13.892], [6.718, 9.873, 10.832], [7.341, 3.755, 18.44], [8.076, 5.523, 14.653], [0.585, 5.143, 16.05], [6.238, 5.248, 12.76], [3.117, 6.89, 20.355], [8.738, 1.189, 19.57], [5.621, 1.081, 17.075], [0.454, 2.563, 19.633], [7.951, 8.006, 14.902], [7.399, 6.616, 19.776], [0.62, 7.55, 15.354]]}, "run_times": ["melt and quench of 2 cells with the learned potential PET-MAD, 64 runs (160 atoms): 2,282 to 7,462 s each on 4 vCPUs (AMD EPYC, Intel Xeon).", "r²SCAN relaxation, 126 runs (160 atoms): 100 to 864 s each on 16 vCPUs (AMD EPYC, Intel Xeon).", "HSE06 single point, 4 runs (160 atoms): 441 to 710 s each on 16 vCPUs (AMD EPYC, Intel Xeon)."]}